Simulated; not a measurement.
{"formula": "Cu2MoS4", "space_group": "P-42m", "property": "point defect", "of": {"defect": "Cu vacancy"}, "method": {"name": "r²SCAN+rVV10 supercell at one k-point, searched from several starting structures in PBEsol, corrected for its size, and set against HSE06's band edges", "program": "VASP 6.6.1, with our DFT code for the band edges and the permittivity, and pydefect 0.10.1 for the correction"}, "notes": ["Charges from +3 to −1 were calculated, in a supercell of 56 atoms whose images lie 10.7 Å apart. There, at one mean-value k-point, away from Γ, VASP relaxed eleven defect structures with PBEsol, and then, with r²SCAN+rVV10, the best at each charge that the defect held. A relaxation stops, often at its first step in the second functional, once it is predicted to gain under 4 meV more in the first or 8 meV in the second, and that gain is counted. One that runs out of steps may have up to 50 meV left. The size correction (after Kumagai and Oba) uses a static permittivity of 5.0 to 7.7 by axis.", "The remaining notes are on the crystal's structure and ground state.", "r²SCAN+rVV10 puts Cu's and Ag's filled d levels too high, so such a compound's gap is typically 0.6 to 1.1 eV too narrow, and can close."], "caution": "Some of these results are doubtful; see the notes after them.", "structure": {"cell": {"a": 5.36, "c": 5.166}, "sites": [["Cu", "2e", 0.5, 0, 0], ["Mo", "1a", 0, 0, 0], ["S", "4n", 0.2404, 0.2404, 0.2494]], "relaxed_in": "r²SCAN+rVV10", "starting_structure": "a calculated one from the Alexandria database"}, "values": {"host_band_gap_eV": 1.83, "stable_charges": [0, -1], "further_charges_may_be_stable": true, "transition_levels": [{"charges": "0/-1", "above_valence_band_eV": null, "below_conduction_band_eV": null}], "formation_energy_with_fermi_level_at_valence_band_top_eV": {"0": null, "-1": 1.9}, "formation_energy_with_fermi_level_in_mid_gap_eV": 0.98, "growth_for_these_energies": {"favours_the_defect": "most", "chemical_potentials_from_elements_at_0_K_eV": {"Cu": -0.52}, "in_equilibrium_with": ["the phases into which the crystal would decompose, in its place", "solid CuS from our own calculations", "solid CuS₂ from the Materials Project"]}, "opposite_growth": {"chemical_potentials_from_elements_at_0_K_eV": {"Cu": -0.17}, "in_equilibrium_with": ["the phases into which the crystal would decompose, in its place", "solid CuS from our own calculations", "solid Cu₃S₂ (structure by analogy)"], "adds_to_formation_energy_eV": 0.35}, "unpaired_electrons": {"0": 1, "-1": 0}}, "ground_state": {"method": "r²SCAN+rVV10", "program": "our DFT code", "energy_above_hull_meV_per_atom": 75, "magnetic_order": "none"}, "notes_on_the_results": {"notes": ["Aligned by the mean electrostatic potential, HSE06's valence-band top lies 0.49 eV below r²SCAN+rVV10's, and its conduction-band bottom 0.18 eV above r²SCAN+rVV10's, whose gap is 1.16 eV with the supercell's settings. Unless it is said below, a deep level stays put while those edges move, so its depth changes by that edge's shift.", "At a charge of 0 the hole has a wide orbital made of the band's own states, so that hole's energy is counted from the valence-band top, and moves with it from r²SCAN to HSE06. It isn't clear whether one of its orbitals shifts with a band edge from r²SCAN to HSE06, which leaves its acceptor level (between 0.19 and 0.68 eV above the valence-band top) unsettled.", "At a charge of −1, its 4 nearest S (at first 2.29 Å away) move by under 0.05 Å on average, and its 2 nearest Mo (at first 2.68 Å away) move by under 0.05 Å on average. At a charge of 0, with one unpaired electron, its 4 nearest S (at first 2.29 Å away) move by under 0.05 Å on average, and its 2 nearest Mo (at first 2.68 Å away) move about 0.05 Å inwards.", "These energies put the crystal 75 meV per atom above its competing phases of other formulas, so it is taken as level with them, which narrows the chemical potentials' range or fixes them.", "At a charge of 0 the defect can capture an electron from the conduction-band bottom, which frees 1.64 eV. Its luminescence isn't settled, since its level (0/−1) turns on whether one of its orbitals moves with a band edge, which is in doubt, so these numbers are only for information. The atoms then move, by 0.5 amu^½ Å in mass-weighted distance, and give 0.02 eV to phonons, so the emission peaks at 1.61 eV. They relax too little within the cell for the phonons' energy to be told from noise, but by a classical estimate the band is 0.08 eV wide at half its height at 300 K. As it came, that energy is 30 meV, for a Huang–Rhys factor of 0.8, which is only for information. The two states' parabolas cross 26.1 eV up, which is the classical barrier to capture without light. Any error in HSE06's gap passes into these energies.", "These further numbers aren't settled. At a charge of 0 the search for a trapped hole found one that is bound by 0.55 eV, but only 24% of it lies on its leading atom. The distortion that traps the hole costs 0.03 eV, so that its light would peak at 1.24 eV.", "These numbers aren't settled, and are only for information. With the Fermi level at the valence-band top, the formation energy came out at 1.71 eV at a charge of 0. Counted from the valence-band top, the runs put the level (0/−1) at 0.19 eV.", "With the Fermi level at the valence-band top, the formation energy is 1.97 eV at a charge of +1. By these runs that charge is never stable, and in a larger cell the defect may not keep it.", "No growth is in equilibrium with so unstable a crystal. Its own atoms' chemical potentials are on average 0.08 eV higher than those that are used, and one element's may be many times that, which would shift the formation energies, but not the levels.", "The remaining notes are on the crystal's structure and ground state.", "Another structure of this formula, one built by analogy with a form of Cu₂WS₄, in space group I-42m, lies 7 meV per atom below the crystal."], "on_the_method": {"known_error": "This sort of defect wasn't checked systematically, but donors' levels deeper than 0.1 eV were 0.4 eV from measured ones on average, and anion vacancies' 0.6 eV; formation energies were 0.5 eV off for Schottky and Frenkel pairs, nearly all in halides, and a like calculation of neutral oxygen vacancies was 0.8 eV off."}}, "run_times": {"this_property": ["Our DFT code, r²SCAN single point, 2 runs (7 atoms): 6 s (54 k-points) and 12 s (250 k-points) on 4 vCPUs (AMD EPYC).", "Our DFT code, r²SCAN single point with band energies, 2 runs (7 atoms, 54 k-points): 8 s (bands at 62 k-points) and 10 s (bands at 24 k-points) on 4 vCPUs (AMD EPYC).", "Our DFT code, HSE06 single point with band energies (7 atoms, 108 k-points, bands at 7 k-points): 61 s on 16 vCPUs (AMD EPYC).", "Our DFT code, r²SCAN single point with band energies (7 atoms, 128 k-points, bands at 4 k-points): 7 s on 4 vCPUs (Intel Xeon).", "Our DFT code, r²SCAN DFPT Γ-point phonons, permittivity and Born charges with their ground state (7 atoms, 96 k-points, further k-points of its own for the field's response): 15 s on 16 vCPUs (AMD EPYC).", "pydefect, finite-size charge corrections, 17 runs: 2 to 4 s each on 4 vCPUs, summing to 43 s.", "Its runs, timed or not, include those on the perfect crystal, and any on an element, but not those behind its hull of competing phases."]}}